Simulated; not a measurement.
{"series": "Wet etching by peracetic acid, as an oxidant, with 3 further water molecules: SiH₂(OH) bound to a substituted Si", "what_changes": "the group that leaves", "about": "These values are gathered from the members' own records, and the series may have further members that aren't given here. A pair of members is compared in the methods that have both. The methods disagree on it if two put it in opposite orders, each by more than any stated margin, and it's otherwise too close to tell if one is within that margin. Signs are counted likewise. A percentage is null where the mean size is within the margin. Agreement between methods doesn't show that they're right.", "quantities": [{"quantity": "the free-energy barrier at 25 °C, in kJ/mol, as the largest rise from the separate reactants, their complex or an intermediate", "methods_and_checks": ["Each cluster is a free molecule, whose name gives the bond that breaks after a dash, or as atoms 1 and 2 of its SMILES, and one step's rate isn't a film's etch rate. The functionals' values are def2-TZVPD single points by PySCF 2.15.1, in SMD water unless another continuum is named, on B3LYP-D4's structures, which a learned potential proposed, and with B3LYP-D4's vibrations. Any CCSD(T) is Psi4 1.11's DLPNO, with MP2's correction to the basis limit and ωB97M-V's solvation. The separate reactants are the cluster alone, and the etchant with its waters, each at 1 mol/L but for water, which is pure. Every method's barrier is along the path whose top is the lowest found by ωB97M-V, though it may start from a minimum beside that path, and every method's highest free energy is on that same path, which needn't be the lowest by the other methods. These calculations missed their check against measurements. ωB97M-V's barriers are 13 kJ/mol (17%) off on average for molecules in water, and order 49 of 53 clearly different pairs rightly, but its differences are about as far off as the measured ones are large. Against films' etch rates it's 27 kJ/mol (30%) off for Si, Ge and their compounds, and 44 (54%) too low for metals' oxides. It orders only 24 of 35 clear pairs of films rightly, and wrongly makes nitride faster than silica in dilute HF, and Ge slower than Si in H₂O₂.", "In our oxidations by peroxides, ωB97M-V is on average 14 kJ/mol (about 12% of the barrier) above CCSD(T) at 100 highest saddles whose O–O is over 1.7 Å, by up to 49, but on average level with it at 292 shorter ones. So a barrier with a long O–O is probably too high, and its choice between two mechanisms with unlike O–O lengths is unreliable.", "The products' complex is the lowest oxidised form that was found, which may lie further steps beyond the last saddle."], "members": [{"member": "SiH₂(OH)–SiH₃", "note": "Oxidation in several steps.", "ωB97M-V": 84.6, "PBE0-D3(BJ)": 74.0, "r²SCAN-D4": 54.1, "LC-ωPBE-D3(BJ)": 101.8, "ωB97M-V in C-PCM": 91.7}, {"member": "SiH₂(OH)–SiH₂OH", "note": "Oxidation in several steps.", "ωB97M-V": 73.5, "PBE0-D3(BJ)": 60.7, "r²SCAN-D4": 47.9, "LC-ωPBE-D3(BJ)": 87.8, "ωB97M-V in C-PCM": 78.7}, {"member": "SiH₂(OH)–Si(OH)₃", "note": "Oxidation in several steps.", "ωB97M-V": 75.1, "PBE0-D3(BJ)": 70.6, "r²SCAN-D4": 61.5, "LC-ωPBE-D3(BJ)": 77.8, "ωB97M-V in C-PCM": 86.5}, {"member": "SiH₂(OH)–SiH₂F", "note": "Oxidation in several steps.", "ωB97M-V": 64.2, "PBE0-D3(BJ)": 51.6, "r²SCAN-D4": 21.8, "LC-ωPBE-D3(BJ)": 81.4, "ωB97M-V in C-PCM": 75.2}, {"member": "SiH₂(OH)–SiH₂CH₃", "note": "Oxidation in several steps.", "ωB97M-V": 74.2, "PBE0-D3(BJ)": 69.8, "r²SCAN-D4": 61.1, "LC-ωPBE-D3(BJ)": 95.0, "ωB97M-V in C-PCM": 86.1}, {"member": "SiH₂(OH)–SiH₂BH₃⁻", "note": "Oxidation in several steps.", "ωB97M-V": 96.5, "PBE0-D3(BJ)": 89.9, "LC-ωPBE-D3(BJ)": 112.4, "ωB97M-V in C-PCM": 99.2}, {"member": "SiH₂(OH)–SiH₂PH₂", "note": "Oxidation in several steps.", "ωB97M-V": 83.7, "PBE0-D3(BJ)": 73.8, "r²SCAN-D4": 60.3, "LC-ωPBE-D3(BJ)": 100.0, "ωB97M-V in C-PCM": 92.0}]}, {"quantity": "the path's highest free energy above the separate reactants at 25 °C, in kJ/mol", "methods_and_checks": ["Each cluster is a free molecule, whose name gives the bond that breaks after a dash, or as atoms 1 and 2 of its SMILES, and one step's rate isn't a film's etch rate. The functionals' values are def2-TZVPD single points by PySCF 2.15.1, in SMD water unless another continuum is named, on B3LYP-D4's structures, which a learned potential proposed, and with B3LYP-D4's vibrations. Any CCSD(T) is Psi4 1.11's DLPNO, with MP2's correction to the basis limit and ωB97M-V's solvation. The separate reactants are the cluster alone, and the etchant with its waters, each at 1 mol/L but for water, which is pure. Every method's barrier is along the path whose top is the lowest found by ωB97M-V, though it may start from a minimum beside that path, and every method's highest free energy is on that same path, which needn't be the lowest by the other methods. These calculations missed their check against measurements. ωB97M-V's barriers are 13 kJ/mol (17%) off on average for molecules in water, and order 49 of 53 clearly different pairs rightly, but its differences are about as far off as the measured ones are large. Against films' etch rates it's 27 kJ/mol (30%) off for Si, Ge and their compounds, and 44 (54%) too low for metals' oxides. It orders only 24 of 35 clear pairs of films rightly, and wrongly makes nitride faster than silica in dilute HF, and Ge slower than Si in H₂O₂.", "In our oxidations by peroxides, ωB97M-V is on average 14 kJ/mol (about 12% of the barrier) above CCSD(T) at 100 highest saddles whose O–O is over 1.7 Å, by up to 49, but on average level with it at 292 shorter ones. So a barrier with a long O–O is probably too high, and its choice between two mechanisms with unlike O–O lengths is unreliable.", "The products' complex is the lowest oxidised form that was found, which may lie further steps beyond the last saddle."], "members": [{"member": "SiH₂(OH)–SiH₃", "ωB97M-V": 84.6, "PBE0-D3(BJ)": 74.0, "r²SCAN-D4": 54.1, "LC-ωPBE-D3(BJ)": 101.8, "ωB97M-V in C-PCM": 91.7}, {"member": "SiH₂(OH)–SiH₂OH", "ωB97M-V": 73.5, "PBE0-D3(BJ)": 60.7, "r²SCAN-D4": 47.9, "LC-ωPBE-D3(BJ)": 87.8, "ωB97M-V in C-PCM": 78.7}, {"member": "SiH₂(OH)–Si(OH)₃", "ωB97M-V": 75.1, "PBE0-D3(BJ)": 70.6, "r²SCAN-D4": 61.5, "LC-ωPBE-D3(BJ)": 77.8, "ωB97M-V in C-PCM": 86.5}, {"member": "SiH₂(OH)–SiH₂F", "ωB97M-V": 64.2, "PBE0-D3(BJ)": 51.6, "r²SCAN-D4": 21.8, "LC-ωPBE-D3(BJ)": 81.4, "ωB97M-V in C-PCM": 75.2}, {"member": "SiH₂(OH)–SiH₂CH₃", "ωB97M-V": 74.2, "PBE0-D3(BJ)": 69.8, "r²SCAN-D4": 61.1, "LC-ωPBE-D3(BJ)": 95.0, "ωB97M-V in C-PCM": 86.1}, {"member": "SiH₂(OH)–SiH₂BH₃⁻", "ωB97M-V": 96.5, "PBE0-D3(BJ)": 89.9, "LC-ωPBE-D3(BJ)": 112.4, "ωB97M-V in C-PCM": 99.2}, {"member": "SiH₂(OH)–SiH₂PH₂", "ωB97M-V": 83.7, "PBE0-D3(BJ)": 73.8, "r²SCAN-D4": 60.3, "LC-ωPBE-D3(BJ)": 100.0, "ωB97M-V in C-PCM": 92.0}]}, {"quantity": "the free energy of the whole reaction with the neutral reagent, between separate molecules with no explicit water at 25 °C, in kJ/mol", "methods_and_checks": ["Each cluster is a free molecule, whose name gives the bond that breaks after a dash, or as atoms 1 and 2 of its SMILES, and one step's rate isn't a film's etch rate. The functionals' values are def2-TZVPD single points by PySCF 2.15.1, in SMD water unless another continuum is named, on B3LYP-D4's structures, which a learned potential proposed, and with B3LYP-D4's vibrations. Any CCSD(T) is Psi4 1.11's DLPNO, with MP2's correction to the basis limit and ωB97M-V's solvation. The separate reactants are the cluster alone, and the etchant with its waters, each at 1 mol/L but for water, which is pure.", "Against eight measured equilibria, ωB97M-V's net reactions are 28 kJ/mol (109%) too favourable for the four in which HF replaces a borate's OH, and 6 (47%) off on average for the rest."], "members": [{"member": "SiH₂(OH)–SiH₃", "ωB97M-V": -540.4, "PBE0-D3(BJ)": -511.4, "r²SCAN-D4": -519.3, "LC-ωPBE-D3(BJ)": -529.2, "CCSD(T)": -547.4, "ωB97M-V in C-PCM": -540.6}, {"member": "SiH₂(OH)–SiH₂OH", "ωB97M-V": -574.1, "PBE0-D3(BJ)": -544.8, "r²SCAN-D4": -553.9, "LC-ωPBE-D3(BJ)": -562.2, "CCSD(T)": -581.5, "ωB97M-V in C-PCM": -574.4}, {"member": "SiH₂(OH)–Si(OH)₃", "ωB97M-V": -585.9, "PBE0-D3(BJ)": -558.0, "r²SCAN-D4": -567.7, "LC-ωPBE-D3(BJ)": -574.6, "CCSD(T)": -594.0, "ωB97M-V in C-PCM": -586.2}, {"member": "SiH₂(OH)–SiH₂F", "ωB97M-V": -574.0, "PBE0-D3(BJ)": -545.5, "r²SCAN-D4": -554.7, "LC-ωPBE-D3(BJ)": -562.4, "CCSD(T)": -582.0, "ωB97M-V in C-PCM": -574.2}, {"member": "SiH₂(OH)–SiH₂CH₃", "ωB97M-V": -553.6, "PBE0-D3(BJ)": -523.7, "r²SCAN-D4": -532.3, "LC-ωPBE-D3(BJ)": -542.3, "CCSD(T)": -559.8, "ωB97M-V in C-PCM": -552.9}, {"member": "SiH₂(OH)–SiH₂BH₃⁻", "ωB97M-V": -537.1, "PBE0-D3(BJ)": -507.8, "r²SCAN-D4": -515.4, "LC-ωPBE-D3(BJ)": -526.9, "CCSD(T)": -542.8, "ωB97M-V in C-PCM": -538.2}, {"member": "SiH₂(OH)–SiH₂PH₂", "ωB97M-V": -539.2, "PBE0-D3(BJ)": -508.9, "r²SCAN-D4": -517.0, "LC-ωPBE-D3(BJ)": -528.3, "CCSD(T)": -545.1, "ωB97M-V in C-PCM": -540.0}], "agreement": {"margin": 4.0, "all methods": {"on_each_member's_sign": {"agree": 7, "disagree": 0}, "on_each_pair's_order": {"agree": 17, "disagree": 0, "too_close_to_tell": 4}}, "PBE0-D3(BJ) against ωB97M-V": {"on_each_member's_sign": {"agree": 7, "disagree": 0}, "on_each_pair's_order": {"agree": 17, "disagree": 0, "too_close_to_tell": 4}, "mean_difference": 29.2, "mean_absolute_difference_as_percent_of_the_mean_size": 5.2, "mean_absolute_difference_in_changes_between_members_as_percent_of_their_mean_size": 4.1}, "r²SCAN-D4 against ωB97M-V": {"on_each_member's_sign": {"agree": 7, "disagree": 0}, "on_each_pair's_order": {"agree": 17, "disagree": 0, "too_close_to_tell": 4}, "mean_difference": 20.6, "mean_absolute_difference_as_percent_of_the_mean_size": 3.7, "mean_absolute_difference_in_changes_between_members_as_percent_of_their_mean_size": 7.2}, "LC-ωPBE-D3(BJ) against ωB97M-V": {"on_each_member's_sign": {"agree": 7, "disagree": 0}, "on_each_pair's_order": {"agree": 17, "disagree": 0, "too_close_to_tell": 4}, "mean_difference": 11.2, "mean_absolute_difference_as_percent_of_the_mean_size": 2.0, "mean_absolute_difference_in_changes_between_members_as_percent_of_their_mean_size": 2.6}, "CCSD(T) against ωB97M-V": {"on_each_member's_sign": {"agree": 7, "disagree": 0}, "on_each_pair's_order": {"agree": 17, "disagree": 0, "too_close_to_tell": 4}, "mean_difference": -6.9, "mean_absolute_difference_as_percent_of_the_mean_size": 1.2, "mean_absolute_difference_in_changes_between_members_as_percent_of_their_mean_size": 5.0}, "ωB97M-V in C-PCM against ωB97M-V": {"on_each_member's_sign": {"agree": 7, "disagree": 0}, "on_each_pair's_order": {"agree": 17, "disagree": 0, "too_close_to_tell": 4}, "mean_difference": -0.314, "mean_absolute_difference_as_percent_of_the_mean_size": 0.1, "mean_absolute_difference_in_changes_between_members_as_percent_of_their_mean_size": 2.7}}}]}